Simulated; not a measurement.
{"formula": "Ir4PtGa5", "space_group": "P4/mmm", "property": "Bader charges", "method": {"name": "r²SCAN, with Bader's analysis of the density", "program": "our DFT code", "known_error": "In our tests on over 100 crystals, our DFT code's and VASP's mean charges of an element differed by 0.01 e in the median, and by about 0.3 e at most, in perchlorates, where our DFT code's match a calculation with all the electrons."}, "notes": ["A Bader charge is not an oxidation state: in a salt it's usually smaller, and in an alloy it also counts how the atoms share the space.", "Our own script averages the atoms' charges, and gives any maximum of the density on a bond between two like atoms of a non-metal or metalloid to those atoms.", "Electrons between the atoms, as in an electride, count as an atom's unless the density has a maximum there.", "The values leave out spin–orbit coupling."], "structure": {"cell": {"a": 2.914, "c": 16.587}, "sites": [["Ir", "2g", 0, 0, 0.2056], ["Ir", "2g", 0, 0, 0.4024], ["Pt", "1a", 0, 0, 0], ["Ga", "1d", 0.5, 0.5, 0.5], ["Ga", "2h", 0.5, 0.5, 0.1078], ["Ga", "2h", 0.5, 0.5, 0.3045]], "relaxed_in": "r²SCAN", "starting_structure": "a calculated one from the Alexandria database"}, "values": {"mean_charges_e": {"Ir": -0.89, "Pt": -0.76, "Ga": 0.86}, "mean_basin_volumes_Å3": {"Ir": 17.9, "Pt": 18.8, "Ga": 10.1}}, "ground_state": {"method": "r²SCAN", "program": "our DFT code", "energy_above_hull_meV_per_atom": 43, "magnetic_order": "none"}, "run_times": {"this_property": ["Our DFT code, r²SCAN single point with Bader charges (10 atoms, 576 k-points): 29 s on 4 vCPUs (AMD EPYC)."]}}